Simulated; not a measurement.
{"formula": "VCo3", "space_group": "Pm-3m", "property": "electric field gradients and quadrupole couplings", "method": {"name": "r²SCAN", "program": "dft", "known_error": "In our tests on 74 crystals, none a known magnet or with a U, 83 quadrupole couplings lay typically 10% from the measured ones, but small ones can be far off, and in four salts with nearly degenerate d orbitals Fe's Mössbauer splittings were mostly 1.6 to 3 times too large."}, "notes": ["The gradients are for atoms at rest. Vzz is the tensor's principal value of largest size. A coupling is the size of eQVzz/h, for the isotope's tabulated quadrupole moment Q (Stone, IAEA, INDC(NDS)-0833, 2021).", "The gradients are those of the magnetic state, whose order, uneven filling of the orbitals or slight distortion can give a site a gradient or an asymmetry that the structure's symmetry forbids. Where it makes a site's atoms differ, the largest is given. An NQR line leaves out the hyperfine field of that order, which would split it.", "The remaining notes are on the crystal's structure and ground state.", "r²SCAN puts the magnetic metals Cr, Fe and Co too low in energy beside many of their compounds, so one that has been made can seem unstable, most of all where that element is among its competing phases.", "r²SCAN can give a metal moments that are too large, or that the real one lacks, and can choose the wrong order."], "caution": "The crystal's structure or ground state is in some doubt; see the notes after the results.", "values": {"sites": {"V": {"Vzz_1e21_V_per_m2": 0.0}, "Co": {"Vzz_1e21_V_per_m2": -1.5, "asymmetry": 0.0, "Vzz_axis": "along ⟨100⟩", "isotope": "59Co", "quadrupole_coupling_size_MHz": 15.2, "highest_NQR_line_MHz": 3.26}}}, "structure": {"cell": {"a": 3.512}, "sites": [["V", "1a", 0, 0, 0], ["Co", "3c", 0, 0.5, 0.5]], "relaxed_in": "r²SCAN", "starting_structure": "a calculated one from the Open Quantum Materials Database"}, "ground_state": {"method": "r²SCAN", "program": "dft", "energy_above_hull_meV_per_atom": 42, "magnetic_order": "ferrimagnetic"}, "notes_on_the_results": {"notes": ["By Löwdin's projections, Co's d orbitals hold 7.86 electrons, and dxy + dx²−y² − (dxz + dyz)/2 − dz² is −0.01, with z along the axis of Vzz. These counts move charge from anions to cations, so they compare only between sites with like neighbours, and to about 0.03 electron. A positive imbalance makes Vzz more positive, but uneven p orbitals, which aren't counted, often outweigh it.", "The remaining notes are on the crystal's structure and ground state.", "Another structure of this formula, one from the Materials Project in space group P6_3/mmc, lies 7 meV per atom below the crystal."]}, "run_times": {"this_property": ["r²SCAN single point with electric field gradients (4 atoms, 24,334 k-points, spin-polarised): 47 s on 16 vCPUs (AMD EPYC).", "r²SCAN single point with electric field gradients (4 atoms, 9,826 k-points, spin-polarised): 32 s on 4 vCPUs (AMD EPYC).", "r²SCAN single point (4 atoms, 5,324 k-points, spin-polarised): 31 s on 4 vCPUs (AMD EPYC).", "Together these used 17 vCPU-minutes."]}}